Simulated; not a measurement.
{"formula": "Hf7ZrO16", "space_group": "P-1", "property": "dielectric response", "method": {"name": "r²SCAN perturbation theory, at 0 K", "program": "dft", "known_error": "In our tests against measurements, in r²SCAN, electronic permittivities under 5, in transition metals' compounds, were typically 10% off (4 crystals), and static ones under 20 were 4% off (85, mostly measured at room temperature)."}, "notes": ["The indices and the reflectance, at normal incidence, hold well below the gap and above the vibrations, and the polarisability is by Clausius and Mossotti's relation. A single permittivity is a mean over directions, and the single index and the reflectance follow from the mean electronic permittivity. The principal indices are listed lowest first, and the birefringence is their spread.", "Tensors have x along a and y in the plane of a and b, and a Born tensor is that of the atom at its site's listed position, with a row for each direction of the field. An element's sites are numbered in the structure's order.", "The listed frequencies are harmonic, at Γ and transverse, with each degenerate set given once. Stability away from Γ wasn't calculated.", "The values leave out spin–orbit coupling.", "The remaining notes are on the crystal's structure and ground state.", "The gap in r²SCAN is typically 20 to 30% too narrow, by our tests."], "structure": {"cell": {"a": 8.501, "b": 8.502, "c": 9.49, "alpha": 110.88, "beta": 108.04, "gamma": 104.81}, "sites": [["Hf", "2i", 0.1248, 0.1172, 0.284], ["Hf", "2i", 0.1249, 0.6171, 0.784], ["Hf", "2i", 0.1667, 0.4087, 0.0337], ["Hf", "2i", 0.166, 0.9085, 0.5341], ["Hf", "2i", 0.3331, 0.091, 0.9659], ["Hf", "2i", 0.3327, 0.59, 0.4655], ["Hf", "2i", 0.375, 0.3833, 0.7161], ["Zr", "2i", 0.3758, 0.8832, 0.2169], ["O", "2i", 0.0886, 0.1317, 0.887], ["O", "2i", 0.0887, 0.6315, 0.387], ["O", "2i", 0.1094, 0.6458, 0.0139], ["O", "2i", 0.1103, 0.1475, 0.5154], ["O", "2i", 0.1317, 0.345, 0.2349], ["O", "2i", 0.1318, 0.8452, 0.7348], ["O", "2i", 0.2442, 0.9525, 0.3635], ["O", "2i", 0.2447, 0.4518, 0.8629], ["O", "2i", 0.2551, 0.0494, 0.1371], ["O", "2i", 0.2552, 0.5479, 0.637], ["O", "2i", 0.3667, 0.1546, 0.7648], ["O", "2i", 0.3678, 0.6529, 0.2649], ["O", "2i", 0.3896, 0.3528, 0.4847], ["O", "2i", 0.3895, 0.8528, 0.9837], ["O", "2i", 0.4098, 0.8668, 0.612], ["O", "2i", 0.4113, 0.368, 0.1122]], "relaxed_in": "r²SCAN", "starting_structure": "an ordered model of a disordered alloy, made by putting other elements into a structure from the Materials Project or the Crystallography Open Database and relaxing it with the learned potential PET-OMat"}, "values": {"static_permittivity": 18.0, "electronic_permittivity": 4.58, "ionic_permittivity": 13.4, "refractive_index": 2.14, "principal_refractive_indices": [2.086, 2.163, 2.171], "birefringence": 0.085, "reflectance_below_the_gap": 0.132, "electronic_polarisability_Å3_per_formula_unit": 36.1, "static_permittivity_tensor": [[18.5, 0, -2.1], [0, 18.6, 1.7], [-2.1, 1.7, 16.8]], "electronic_permittivity_tensor": [[4.65, 0.02, -0.12], [0.02, 4.66, 0.09], [-0.12, 0.09, 4.43]], "born_charges_e": [{"site": "Hf1", "mean": 5.14, "tensor": [[5.33, 0.02, -0.11], [0.04, 5.23, 0.36], [0.06, 0.58, 4.87]]}, {"site": "Hf2", "mean": 5.15, "tensor": [[5.29, 0.06, -0.11], [0.06, 5.24, 0.35], [0.08, 0.56, 4.92]]}, {"site": "Hf3", "mean": 5.15, "tensor": [[5.23, 0.03, -0.36], [0.04, 5.32, 0.06], [-0.51, -0.19, 4.88]]}, {"site": "Hf4", "mean": 5.17, "tensor": [[5.3, 0.08, -0.37], [0.08, 5.29, 0.01], [-0.5, -0.24, 4.93]]}, {"site": "Hf5", "mean": 5.14, "tensor": [[5.22, 0.04, -0.37], [0.05, 5.33, 0], [-0.55, -0.23, 4.89]]}, {"site": "Hf6", "mean": 5.16, "tensor": [[5.18, 0.05, -0.35], [0.03, 5.36, 0], [-0.54, -0.17, 4.93]]}, {"site": "Hf7", "mean": 5.15, "tensor": [[5.29, 0.02, -0.11], [0.01, 5.25, 0.35], [0.05, 0.55, 4.9]]}, {"site": "Zr", "mean": 5.21, "tensor": [[5.35, 0.06, -0.12], [0.05, 5.31, 0.36], [0.05, 0.56, 4.98]]}, {"site": "O1", "mean": -2.6, "tensor": [[-2.47, 0.05, -0.58], [0.19, -2.86, -1.32], [-0.44, -1.22, -2.46]]}, {"site": "O2", "mean": -2.6, "tensor": [[-2.46, 0.04, -0.58], [0.18, -2.86, -1.32], [-0.45, -1.22, -2.49]]}, {"site": "O3", "mean": -2.56, "tensor": [[-2.98, -0.22, -0.09], [-0.21, -2.25, -0.03], [-0.17, -0.06, -2.44]]}, {"site": "O4", "mean": -2.56, "tensor": [[-3.02, -0.21, -0.09], [-0.21, -2.24, -0.02], [-0.18, -0.06, -2.43]]}, {"site": "O5", "mean": -2.55, "tensor": [[-2.2, 0.01, -0.01], [-0.01, -3.04, 0.08], [0, 0.17, -2.43]]}, {"site": "O6", "mean": -2.56, "tensor": [[-2.21, -0.01, 0.01], [-0.02, -3.02, 0.1], [0.01, 0.19, -2.44]]}, {"site": "O7", "mean": -2.62, "tensor": [[-2.96, 0.08, 1.17], [-0.08, -2.4, 0.89], [1.1, 0.75, -2.48]]}, {"site": "O8", "mean": -2.59, "tensor": [[-2.89, 0.08, 1.13], [-0.05, -2.42, 0.88], [1.07, 0.74, -2.47]]}, {"site": "O9", "mean": -2.59, "tensor": [[-2.89, 0.09, 1.12], [-0.05, -2.43, 0.9], [1.05, 0.77, -2.46]]}, {"site": "O10", "mean": -2.6, "tensor": [[-2.88, 0.08, 1.12], [-0.06, -2.44, 0.9], [1.06, 0.73, -2.48]]}, {"site": "O11", "mean": -2.55, "tensor": [[-2.22, 0.01, 0], [0, -3.02, 0.09], [0.01, 0.19, -2.42]]}, {"site": "O12", "mean": -2.57, "tensor": [[-2.18, 0.01, 0], [0.01, -3.1, 0.09], [0.02, 0.18, -2.44]]}, {"site": "O13", "mean": -2.55, "tensor": [[-2.95, -0.21, -0.08], [-0.18, -2.26, -0.02], [-0.17, -0.07, -2.42]]}, {"site": "O14", "mean": -2.56, "tensor": [[-2.96, -0.23, -0.09], [-0.21, -2.26, -0.03], [-0.14, -0.04, -2.45]]}, {"site": "O15", "mean": -2.62, "tensor": [[-2.46, 0.01, -0.6], [0.15, -2.88, -1.34], [-0.48, -1.25, -2.51]]}, {"site": "O16", "mean": -2.6, "tensor": [[-2.45, 0.06, -0.56], [0.2, -2.87, -1.33], [-0.43, -1.21, -2.46]]}], "infrared_active_frequencies_cm-1": [92, 104, 111, 118, 125, 128, 131, 134, 144, 172, 176, 178, 181, 190, 196, 204, 205, 216, 219, 221, 227, 251, 253, 255, 258, 261, 268, 296, 312, 316, 329, 330, 332, 341, 363, 379, 382, 387, 389, 402, 406, 413, 448, 452, 455, 463, 473, 488, 489, 492, 498, 506, 519, 523, 547, 557, 564, 565, 566, 594, 607, 652, 653, 725, 728, 738, 753, 755, 782], "permittivity_that_each_adds": [0.0, 0.0, 0.0, 0.0, 0.0, 0.01, 0.0, 0.02, 0.0, 0.0, 0.02, 0.03, 0.05, 0.04, 0.03, 0.0, 0.0, 0.21, 0.04, 0.05, 1.51, 0.06, 0.58, 0.66, 0.11, 0.06, 0.17, 0.02, 2.81, 0.58, 0.67, 0.77, 0.04, 1.55, 0.0, 0.02, 0.17, 1.06, 0.07, 0.13, 0.8, 0.04, 0.0, 0.0, 0.0, 0.0, 0.01, 0.01, 0.0, 0.0, 0.26, 0.41, 0.01, 0.0, 0.0, 0.0, 0.0, 0.0, 0.0, 0.16, 0.01, 0.0, 0.0, 0.0, 0.13, 0.0, 0.0, 0.0, 0.0], "other_optical_frequencies_cm-1": [91, 104, 105, 109, 111, 114, 119, 127, 129, 130, 133, 141, 148, 151, 166, 171, 175, 193, 193, 201, 212, 219, 222, 236, 249, 260, 275, 281, 282, 294, 318, 320, 330, 335, 337, 360, 362, 363, 376, 387, 393, 407, 413, 446, 449, 450, 462, 473, 488, 489, 491, 494, 511, 521, 526, 546, 547, 557, 565, 565, 570, 572, 608, 627, 652, 658, 699, 700, 724, 736, 768, 783], "highest_polar_longitudinal_frequency_cm-1": 804}, "ground_state": {"method": "r²SCAN", "program": "dft", "energy_above_hull_meV_per_atom": 0, "magnetic_order": "none"}, "notes_on_the_results": {"notes": ["Of the 13.4 that the ions add to the mean permittivity, 2.81 comes from the vibration at 312 cm⁻¹ (kinetic energy 89% O), 1.55 from that at 341 cm⁻¹ (92% O) and 1.51 from that at 227 cm⁻¹ (90% O). The lowest vibration that adds 0.1 or more is at 216 cm⁻¹ (41% Hf, 40% O and 18% Zr), and adds 0.21. The polar vibrations' mean frequency, weighted by what each adds and taken over inverse squares, is 304 cm⁻¹.", "The lowest optical vibration's kinetic energy is 92% Hf, and the highest one's 97% O.", "The structure's symmetry forbids piezoelectricity."]}, "run_times": {"this_property": ["r²SCAN DFPT Γ-point phonons, permittivity and Born charges with their ground state (48 atoms, 3×3×3 k-mesh, further k-points of its own for the field's response): 13 s on one H100 GPU."]}}